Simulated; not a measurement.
{"formula": "K8At5Br3", "space_group": "R-3m", "property": "point defect", "of": {"defect": "interstitial Br"}, "method": {"name": "r²SCAN+rVV10 supercell at one k-point, searched from several starting structures in PBEsol, corrected for its size, and set against HSE06's band edges", "program": "VASP 6.6.1, with our DFT code for the band edges and the permittivity, and pydefect 0.10.1 for the correction", "known_error": "This sort of defect wasn't checked systematically, but donors' levels deeper than 0.1 eV were 0.4 eV from measured ones on average, and anion vacancies' 0.6 eV; formation energies were 0.5 eV off for Schottky and Frenkel pairs, nearly all in halides, and a like calculation of neutral oxygen vacancies was 0.8 eV off."}, "notes": ["Charges from +1 to −1 were calculated, in a supercell of 48 atoms whose images lie 9.8 Å apart. There, at one mean-value k-point, away from Γ, VASP relaxed nine defect structures with PBEsol, and then, with r²SCAN+rVV10, the best at each charge that the defect held. A relaxation stops, often at its first step in the second functional, once it is predicted to gain under 4 meV more in the first or 8 meV in the second, and that gain is counted. One that runs out of steps may have up to 50 meV left. The size correction (after Kumagai and Oba) uses a static permittivity of 5.1.", "The remaining notes are on the crystal's structure and ground state.", "Nearly all the compounds of At from which the hull is built are copies of like elements' compounds, so a missing competing phase is likelier than usual.", "Spin–orbit coupling, left out unless a result names it, is strong in At. In our r²SCAN tests it raised four astatides' formation energies by 0.2 eV per At atom, lowered KAtF₄'s by as much, and narrowed the astatides' gaps by up to 0.9 eV.", "The gap in r²SCAN+rVV10 is typically 20 to 30% too narrow, by our tests.", "With spin–orbit coupling a gap in r²SCAN+rVV10 is usually too narrow, so it needn't be nearer the real one than the gap without."], "caution": "Some of these results are doubtful; see the notes after them.", "values": {"host_band_gap_eV": 4.01, "stable_charges": [1, 0, -1], "transition_levels": [{"charges": "+1/0", "above_valence_band_eV": 1.46, "below_conduction_band_eV": 2.56}, {"charges": "0/-1", "above_valence_band_eV": 1.91, "below_conduction_band_eV": 2.11}], "formation_energy_with_fermi_level_at_valence_band_top_eV": {"+1": -0.06, "0": 1.4, "-1": 3.3}, "formation_energy_with_fermi_level_in_mid_gap_eV": 1.3, "growth_for_these_energies": {"favours_the_defect": "most", "chemical_potentials_from_elements_at_0_K_eV": {"Br": -1.08}, "in_equilibrium_with": ["the phases into which the crystal would decompose, in its place", "Br₂ gas at 1000 K and 1 bar"]}, "opposite_growth": {"chemical_potentials_from_elements_at_0_K_eV": {"Br": -3.96}, "in_equilibrium_with": ["the phases into which the crystal would decompose, in its place", "elemental K", "solid KBr from the Materials Project"], "adds_to_formation_energy_eV": 2.88}, "unpaired_electrons": {"+1": 0, "0": 1, "-1": 0}, "capture_of_a_carrier": {"charge_before": 0, "captures": "electron", "zero_phonon_line_eV": 2.11, "relaxation_energy_eV": 1.79, "mean_phonon_energy_meV": null, "huang_rhys_factor": null, "classical_barrier_to_nonradiative_capture_eV": null, "emission_peak_if_radiative_eV": null, "emission_width_at_300_K_eV": null}}, "structure": {"cell": {"a": 9.811, "c": 24.129}, "sites": [["K", "6c", 0, 0, 0.2579], ["K", "18h", 0.1609, 0.8391, 0.5891], ["At", "3a", 0, 0, 0], ["At", "3b", 0, 0, 0.5], ["At", "9d", 0.5, 0, 0.5], ["Br", "9e", 0.5, 0, 0]], "relaxed_in": "r²SCAN+rVV10", "starting_structure": "a guess, made by putting other elements into another crystal's structure, with its cell estimated from like compounds, by learned potentials and a fit to DFT's volumes"}, "ground_state": {"method": "r²SCAN+rVV10", "program": "our DFT code", "energy_above_hull_meV_per_atom": 15, "magnetic_order": "none"}, "notes_on_the_results": {"notes": ["Aligned by the mean electrostatic potential, HSE06's valence-band top lies 0.32 eV below r²SCAN+rVV10's, and its conduction-band bottom 0.11 eV above r²SCAN+rVV10's, whose gap is 3.59 eV with the supercell's settings. These values leave out spin–orbit coupling, which narrows the ground state's gap by 0.81 eV. Unless it is said below, a deep level stays put while those edges move, so its depth changes by that edge's shift.", "At a charge of −1, it has 4 K at 2.99 to 3.04 Å, 3 Br at 3.50 Å and 1 At at 3.58 Å. At a charge of 0, with one unpaired electron and 99% of the atoms' spin on two At and one Br, it has 4 K at 3.07 to 3.53 Å and 2 At at 3.22 to 3.34 Å, and one At atom has moved 0.9 Å away from it. At a charge of +1, it has 1 At at 2.94 Å and 2 K at 3.19 Å, and one At atom has moved 1.1 Å away from it.", "These energies put the crystal 15 meV per atom above its competing phases of other formulas, which is within the functional's error, so it is taken as level with them, which narrows the chemical potentials' range or fixes them. From its element at 0 K, whatever else that would form, it costs 1.08 eV less.", "At a charge of 0 the defect can capture an electron from the conduction-band bottom, which frees 2.11 eV. The atoms then rearrange, by 50.2 amu^½ Å in mass-weighted distance, and give 1.79 eV to phonons, so the emission peaks at 0.31 eV. Of that relaxation, 0.11 eV is the correction for the cell's size, mostly for the ions' polarisation beyond it. The motion and its forces are only those within the cell. An atom moves by 1.5 Å or more, so that distance is too long if a like site lies nearer. By the forces that set off that motion, the phonons' mean energy is 9 meV, and so the Huang–Rhys factor is 200. That makes the band 0.30 eV wide at half its height in the cold, and 0.72 eV at 300 K. The two states' parabolas cross 0.01 eV up, which is the classical barrier to capture without light. Any error in HSE06's gap passes into these energies. One pair of parabolas doesn't describe so long a move, so the phonons' energy, the Huang–Rhys factor and the barrier can't be trusted. By these energies so much of what the capture frees goes to phonons that it would hardly give light, so its peak and width are only for information. In our tests in GaN, this method's emission peaks were 0.15 to 0.9 eV too low.", "Br₂ is taken as no richer than at 1000 K and 1 bar, and all else is at 0 K. With the Fermi level less than 0.06 eV above the valence-band top, or less than 0.71 eV below the conduction-band bottom, its energy is below zero, so it would form until it had pushed the Fermi level back.", "Each charge's spin was chosen at a k-point that splits degenerate levels, and in PBEsol unless another came close there, so a higher one may be the true one. Only its likeliest places were calculated, so a lower one may have been missed. Only the nearest neighbours are listed, so longer bonds may be left out. HSE06 often makes so wide a gap too narrow, by a few tenths of an eV or, in the widest, by over 2 eV, so levels may lie further from one edge or both than is given, and one just inside the true gap may be missed. The edges' error also passes into the formation energies of charged states, and of those with a shallow or localised carrier."]}, "run_times": {"this_property": ["Our DFT code, r²SCAN single point, 2 runs (16 atoms): 23 s (16 k-points) and 52 s (4×4×4 k-mesh) on 4 vCPUs (Intel Xeon).", "Our DFT code, r²SCAN single point with band energies (16 atoms, 16 k-points, bands at 26 k-points): 18 s on 16 vCPUs (Intel Xeon).", "Our DFT code, r²SCAN single point with band energies, 2 runs (16 atoms): 22 s (16 k-points, bands at 3 k-points) and 43 s (3×3×3 k-mesh, bands at 4 k-points) on 4 vCPUs (Intel Xeon).", "Our DFT code, HSE06 single point (16 atoms, 2×2×2 k-mesh): 39 s on 16 vCPUs (AMD EPYC).", "Our DFT code, r²SCAN DFPT Γ-point phonons, permittivity and Born charges with their ground state (16 atoms, 16 k-points, 144-point k-mesh for the field's response in a reduced basis): 12 min on 16 vCPUs (Intel Xeon).", "pydefect, finite-size charge corrections, 11 runs: 2 to 3 s each on 4 vCPUs (Intel Xeon), summing to 24 s.", "Its runs, timed or not, include those on the perfect crystal, and any on an element, but not those behind its hull of competing phases."]}}